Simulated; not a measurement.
{"formula": "Ca2LaNiPt8", "space_group": "R-3m", "property": "magnetic ground state among collinear orders", "method": {"name": "r²SCAN", "program": "dft", "known_error": "On metals of V to Ni other than oxides and halides in our tests, it told rightly whether a magnet has a net moment or is an antiferromagnet in 82 of 96, made strong magnets' net moments 14% too large on average, and gave moments to 13 of 22 that have no magnetic order. Its competing phases and elements may have used any of our builds. Put on one zero, their energies agreed within 0.13 meV per atom in nine of ten, but about one magnetic run in fifty ended in another state."}, "notes": ["The moments are spins alone, and a site's is that within a sphere whose radius is about 0.4 of its atom's shortest bond.", "The values with spin–orbit coupling rest on a further run, with no atom moved and the spins started along c. All the others leave it out.", "Plain r²SCAN's moments in the antiferromagnetic metals that we tested were about right where the measured ones are large, but 1 to 2 μB too high where those are about 2 μB or less. Plain r²SCAN also gives moments, small or large, to many metals that have no magnetic order."], "caution": "Some of these results are doubtful; see the notes after them.", "values": {"magnetic_order": "antiferromagnetic", "kind_of_order_is_decided_in_this_method": false, "net_moment_μB_per_formula_unit": 0.0, "site_moments_μB": {"Ni": [0.26, -0.26]}, "with_spin_orbit": {"sizes_of_spin_moments_μB": {"Ni": 0.03}}, "without_it_on_the_same_k_points": {"sizes_of_spin_moments_μB": {"Ni": 0.34}}, "list_of_orders": [{"order": "the ground state's order (spins opposed in 2/3 of the Ni–Ni pairs at 5.40 Å and 1/3 at 9.18 Å)", "energy_meV_per_magnetic_atom": -16.2}, {"order": "spins opposed in none of the Ni–Ni pairs at 5.40 Å and all at 9.18 Å (0.5 μB on Ni)", "energy_meV_per_magnetic_atom": -4.1}, {"order": "parallel spins (0.4 μB on Ni)", "energy_meV_per_magnetic_atom": 0}, {"order": "no moments", "energy_meV_per_magnetic_atom": 6.0}]}, "structure": {"cell": {"a": 5.398, "c": 25.853}, "sites": [["Ca", "6c", 0, 0, 0.1427], ["La", "3a", 0, 0, 0], ["Ni", "3b", 0, 0, 0.5], ["Pt", "6c", 0, 0, 0.3323], ["Pt", "18h", 0.1666, 0.8334, 0.2457]], "relaxed_in": "r²SCAN", "starting_structure": "a calculated one from the Open Quantum Materials Database"}, "ground_state": {"method": "r²SCAN", "program": "dft", "energy_above_hull_meV_per_atom": 43}, "notes_on_the_results": {"notes": ["By their coarse meshes of k-points, the list's energies can be several meV off.", "The magnetic order is undecided, since the lowest states are too close to rank with confidence. The values are for one of them. Spins are opposed in 2/3 of the Ni–Ni pairs at 5.40 Å. The spins form alternating (101) layers, 4.6 Å apart. DFT often gives a metal weak moments that the real one lacks, so this one's may not be real.", "This is the lowest state found from five collinear starts. The list's distances and energies, per Ni, are from rougher runs with fewer k-points, on the structure relaxed from parallel spins. With the two compared states relaxed and with the full k-points, this state lies 0.4 meV per Ni below the state without moments."]}}